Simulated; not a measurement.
{"formula": "GeVF4", "space_group": "Pmn2_1", "property": "spontaneous polarisation and its reversal", "method": {"name": "r²SCAN+U (U = 1 eV on V), by the Berry phase along a path from a relaxed non-polar structure, at 0 K", "program": "The DFT code, with our own scripts for that structure, the path, the branch and the barrier", "known_error": "In our tests on 22 ferroelectric phases, the polarisation at 0 K was typically 28% from the one measured at finite temperature and usually too high, by half or more in all five with barriers under 5 meV per atom. At worst it was 6.6 times the measured one in SrBi₂Ta₂O₉ and 3.5 times in Sn₂P₂S₆, or 1.9 and 2.3 times other published values, which we took up only after seeing those misses. No measurement tests the barrier or the field."}, "notes": ["The polarisation is the change from the reference, a non-polar structure halfway to the reversed crystal, on the one branch that the Berry phase follows over 7 points of a path from there to the crystal, which are interpolated and not relaxed. It is the charge that this route carries, and one that moves other atoms, or turns whole molecules, can give another size or the opposite sign.", "The reference was relaxed with its symmetry held, and is given with its own axes, origin and order of sites.", "The reference is the top of the path. Another route could be easier.", "The ideal field comes from the path's steepest slope of the energy against the polarisation, with the whole crystal turning over at once. Real crystals switch at far lower fields, by moving the walls between domains, if they don't break down first.", "Of two far references that were found, DFT was given only the one that a learned potential, PET-OMat, chose after relaxing each itself. No value here is the potential's.", "References were sought only in the crystal's primitive cell. An antipolar order that needs a larger cell wasn't tried, and could lie far lower, even below the crystal.", "The remaining notes are on the crystal's structure and ground state.", "In our tests on five chlorides and bromides, the gap in r²SCAN with a U was up to 1.5 eV too narrow. We have tested no fluoride, whose gap may be several eV too narrow.", "r²SCAN+U can choose the wrong magnetic order, or give one to a crystal that really has none."], "caution": "Some of these results are doubtful; see the notes after them.", "values": {"spontaneous_polarisation_μC_per_cm2": 14.9, "switching_barrier_upper_bound_meV_per_atom": 50.8, "polar_well_depth_upper_bound_meV_per_atom": 0.4, "ideal_switching_field_upper_bound_MV_per_cm": 61.1, "its_components_along_the_axes_μC_per_cm2": {"c": 14.9}, "quanta_between_branches_μC_per_cm2": {"c": 52.3}, "shifts_along_the_polarisation_Å": {"Ge": 0.21, "V": -0.17, "F1": 0.28, "F2": 0.24, "F3": -0.26}, "reference_band_gap_eV": 0.77, "reference_energy_above_the_crystal_meV_per_atom": 50.8, "reference_structure": {"space_group": "Pmna", "cell": {"a": 5.27, "b": 5.435, "c": 5.494}, "sites": [["Ge", "2a", 0, 0, 0], ["V", "2c", 0.5, 0.5, 0], ["F", "4g", 0.25, 0.3305, 0.25], ["F", "4h", 0, 0.1723, 0.6728]]}}, "structure": {"cell": {"a": 5.488, "b": 5.584, "c": 5.404}, "sites": [["Ge", "2a", 0, 0.0767, 0], ["V", "2a", 0, 0.5339, 0.429], ["F", "2a", 0, 0.2733, 0.6849], ["F", "2a", 0, 0.8921, 0.3324], ["F", "4b", 0.222, 0.3295, 0.1632]], "relaxed_in": "r²SCAN+U (U = 1 eV on V)", "starting_structure": "a calculated one from the Alexandria database"}, "ground_state": {"method": "r²SCAN+U", "program": "dft", "energy_above_hull_meV_per_atom": 236, "magnetic_order": "ferromagnetic", "kind_of_order_is_decided_in_this_method": false}, "notes_on_the_results": {"notes": ["The shifts of the crystal's sites run from the reference to the crystal, and are measured from the mean of the F atoms. The largest shift in any direction is 0.63 Å, of F.", "The path has a gap at every point that was calculated.", "Another reference, in space group Cmme, lies 4.6 meV per atom above the crystal, so the polar well is at most that deep. Its unrelaxed path's barrier is 99.0 meV per atom. It gives the same polarisation.", "The search went on to far references, which take a large shear, or a shift of over 1.2 Å for some atom or 0.56 Å as a root mean square. Their paths' values are printed only for comparison, since a real crystal may well not switch by so long a route.", "A far one, in space group P2_1/m, lies 0.4 meV per atom above the crystal, which is lower than any near one, and so sets the depth of the polar well. Its unrelaxed path's barrier is 72.5 meV per atom, and it carries 41.1 μC/cm².", "The remaining notes are on the crystal's structure and ground state.", "The magnetic order is undecided, since the lowest states are too close to rank with confidence.", "The gap depends on the order: in r²SCAN+U and on the same k-points, another state, with opposed spins and no net moment, has a gap that is 0.13 eV wider."]}, "run_times": {"this_property": ["r²SCAN+U relaxation (12 atoms, 54 k-points, spin-polarised, 6 steps): 11 s on 4 vCPUs (AMD EPYC).", "r²SCAN+U relaxation, 8 runs (12 atoms, spin-polarised): from 5 s (108 k-points, 2 steps) to 19 s (54 k-points, 13 steps) on 16 vCPUs, summing to 89 s.", "r²SCAN+U single point (12 atoms, 250 k-points, spin-polarised): 15 s on 4 vCPUs (AMD EPYC).", "r²SCAN+U single point with band energies, 7 runs (12 atoms, spin-polarised): from 13 s (250 k-points, bands at 16 k-points) to 25 s (224 k-points, bands at 42 k-points) on 16 vCPUs (Intel Xeon), summing to 2.2 min.", "r²SCAN+U single point with Berry-phase polarisation, 8 runs (12 atoms, 6×6×6 k-mesh, spin-polarised): 19 to 80 s each on 4 vCPUs, summing to 6.2 min.", "r²SCAN+U single point with Berry-phase polarisation, 19 runs (12 atoms, 6×6×6 k-mesh, spin-polarised): 12 to 49 s each on 16 vCPUs, summing to 7.7 min.", "The learned potential PET-OMat, screening of polarisation-switching paths (12 atoms, 2 paths): 12 s on 4 vCPUs (AMD EPYC).", "Together these used 3.5 vCPU-hours."]}}